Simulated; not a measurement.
{"formula": "Tl", "space_group": "Fm-3m", "property": "Bader charges", "method": {"name": "r²SCAN, with Bader's analysis of the density", "program": "our DFT code", "known_error": "In our tests on over 100 crystals, our DFT code's and VASP's mean charges of an element differed by 0.01 e in the median, and by about 0.3 e at most, in perchlorates, where our DFT code's match a calculation with all the electrons."}, "notes": ["A Bader charge is not an oxidation state: in a salt it's usually smaller, and in an alloy it also counts how the atoms share the space.", "Our own script averages the atoms' charges, and gives any maximum of the density on a bond between two like atoms of a non-metal or metalloid to those atoms.", "Electrons between the atoms, as in an electride, count as an atom's unless the density has a maximum there.", "The values leave out spin–orbit coupling.", "The remaining notes are on the crystal's structure and ground state.", "A real form can lie above another if it is made at high pressure or temperature. DFT can also misrank two forms, as r²SCAN puts rutile above anatase, and hcp Co above bcc."], "structure": {"cell": {"a": 4.921}, "sites": [["Tl", "4a", 0, 0, 0]], "relaxed_in": "r²SCAN", "starting_structure": "a calculated one from the Materials Project"}, "values": {"mean_charges_e": {"Tl": 0.0}, "mean_basin_volumes_Å3": {"Tl": 29.8}}, "ground_state": {"method": "r²SCAN", "program": "our DFT code", "energy_above_hull_meV_per_atom": 18, "magnetic_order": "none"}, "notes_on_the_results": {"notes": ["The remaining notes are on the crystal's structure and ground state.", "Another structure of this formula, a measured one (COD 9008519) in space group P6_3/mmc, lies 18 meV per atom below the crystal."]}, "run_times": {"this_property": ["Our DFT code, r²SCAN single point with Bader charges (1 atom, 19×19×19 k-mesh): 3 s on 4 vCPUs (AMD EPYC)."]}}